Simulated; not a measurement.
{"formula": "K2SrNpCl8", "space_group": "P2/m", "property": "magnetic ground state among collinear orders", "method": {"name": "r²SCAN+rVV10", "program": "dft", "known_error": "On compounds of Ce, Yb and the actinides in our tests, it told rightly whether a magnet has a net moment or is an antiferromagnet in 29 of 41, and gave moments to 30 of 43 that have no magnetic order."}, "notes": ["The moments are spins alone, and a site's is that within a sphere whose radius is about 0.4 of its atom's shortest bond.", "The values with spin–orbit coupling rest on a further run, with no atom moved and the spins started along c. All the others leave it out. A small change in an actinide's spin doesn't show that the coupling matters little.", "A partly filled 5f shell has several states in r²SCAN, and a calculation can end in one that is up to 0.1 eV per atom above the lowest, with another gap and another ranking of the magnetic orders.", "The moments on neptunium are the spins alone, without the orbital moment, which opposes the spin and is usually as large or larger. The real moments on neptunium, and their order, may be quite different, or they may vanish.", "r²SCAN puts the filled 5f levels of neptunium too high and the empty ones too low, so the real gap may be much wider than r²SCAN's, as it was by 1.5 to 2 eV in our tests of three dioxides."], "caution": "Some of these results are doubtful; see the notes after them.", "values": {"magnetic_order": "ferromagnetic", "kind_of_order_is_decided_in_this_method": false, "net_moment_μB_per_formula_unit": 3.0, "magnetisation_T": 0.1, "site_moments_μB": {"Np": 2.91}, "with_spin_orbit": {"sizes_of_spin_moments_μB": {"Np": 2.77}, "net_spin_moment_μB_per_formula_unit": 2.87}, "without_it_on_the_same_k_points": {"sizes_of_spin_moments_μB": {"Np": 2.91}, "net_spin_moment_μB_per_formula_unit": 3.0}, "list_of_orders": [{"order": "spins opposed in none of the Np–Np pairs at 4.80 Å, all at 7.27 Å and none at 9.69 Å", "energy_meV_per_magnetic_atom": -0.1}, {"order": "parallel spins", "energy_meV_per_magnetic_atom": 0}, {"order": "spins opposed in none of the Np–Np pairs at 4.80 Å, all at 7.27 Å and all at 9.69 Å", "energy_meV_per_magnetic_atom": 0.2}, {"order": "spins opposed in none of the Np–Np pairs at 4.80 Å, none at 7.27 Å and all at 9.69 Å", "energy_meV_per_magnetic_atom": 0.3}, {"order": "spins opposed in all of the Np–Np pairs at 4.80 Å, all at 7.27 Å and all at 9.69 Å", "energy_meV_per_magnetic_atom": 2.0}]}, "structure": {"cell": {"a": 7.267, "b": 9.686, "c": 4.802, "beta": 91.48}, "sites": [["K", "2i", 0, 0.2465, 0], ["Sr", "1g", 0.5, 0, 0.5], ["Np", "1h", 0.5, 0.5, 0.5], ["Cl", "2m", 0.2623, 0, -0.0041], ["Cl", "2n", 0.2888, 0.5, 0.0063], ["Cl", "4o", 0.2769, 0.2782, 0.5096]], "relaxed_in": "r²SCAN+rVV10", "starting_structure": "a calculated one from the Alexandria database"}, "ground_state": {"method": "r²SCAN+rVV10", "program": "dft", "energy_above_hull_meV_per_atom": 64}, "notes_on_the_results": {"notes": ["By their coarse meshes of k-points, the list's energies can be several meV off.", "The crystal's relaxation moved far from the starting structure.", "The magnetic order is undecided, since the lowest states are too close to rank with confidence. One of them has opposed spins and no net moment, and the values are for another.", "This is the lowest state found from 14 collinear starts. The list's distances and energies, per Np, are from rougher runs with fewer k-points, on the structure relaxed from parallel spins. With the full k-points, and relaxed only where that promised a gain, the best other state lies within 0.1 meV per Np of it. In the rougher runs, an opposed order at +2.1 meV per Np has a gap in r²SCAN+rVV10 that is 0.07 eV wider than parallel spins'. The list leaves out further states, from +1.0 up."]}}